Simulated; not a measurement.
{"formula": "UMn2", "space_group": "Fd-3m", "property": "magnetic ordering temperature, exchange couplings and magnons", "method": {"name": "r²SCAN linear response, with a classical Monte Carlo", "program": "The DFT code and UppASD 6.0.2"}, "notes": ["These values belong to the calculated collinear order, which may well not be the real one, and another order would have others.", "The spins are turned slightly, with all the electrons free to relax, and the energy is mapped on E = −Σ J e·e over pairs of unit vectors, so a positive J favours parallel spins.", "The response is on a k-mesh of 1,000 points, with 72 empty bands and a smearing of 0.1 eV.", "The Curie–Weiss temperature is much rougher than an ordering temperature, and can have the wrong sign where couplings compete.", "The remaining notes are on the crystal's structure and ground state.", "A partly filled 5f shell has several states in r²SCAN, and a calculation can end in one that is up to 0.1 eV per atom above the lowest, with another gap and another ranking of the magnetic orders. In our tests, r²SCAN's volumes for metals with moments on uranium ran from 4% too small to 7% too large.", "DFT can miss strong correlation in the 5f bands of uranium, so the real states at the Fermi level may be quite different.", "r²SCAN can give a metal moments that are too large, or that the real one lacks, and can choose the wrong order.", "r²SCAN's large moments on Mn made several metals' volumes over 5% too large in our tests."], "caution": "Some of these results are doubtful; see the notes after them.", "values": {"curie_temperature_K": null}, "structure": {"origin_choice": 2, "cell": {"a": 7.31}, "sites": [["U", "8a", 0.125, 0.125, 0.125], ["Mn", "16d", 0.5, 0.5, 0.5]], "relaxed_in": "r²SCAN", "starting_structure": "a measured one from the Crystallography Open Database"}, "ground_state": {"method": "r²SCAN", "program": "dft", "energy_above_hull_meV_per_atom": 121, "magnetic_order": "ferrimagnetic"}, "notes_on_the_results": {"notes": ["Because of the f moments of U, none of the figures below is given as a value.", "In this calculation it is a metal. Its spins are U 3.06 and Mn 2.98 μB, with what they induce around them. Spin–orbit coupling is left out, and the functional describes the f moments of U badly, so what follows may be far from the truth.", "The chief couplings in meV, each with the first atom's number of such neighbours and how their spins lie: Mn–Mn −18.9 (6 at 2.58 Å, parallel), −10.7 (12 at 4.48 Å, parallel), +16.1 (6 at 5.17 Å, parallel), −0.3 (6 at 5.17 Å, parallel); U–Mn −69.4 (12 at 3.03 Å, opposed), +3.2 (16 at 4.75 Å, opposed); U–U +60.5 (4 at 3.17 Å, parallel). They are chosen by strength, number and nearness, and the strongest left out is U–U +5.1 (12 at 6.06 Å, parallel).", "All of one atom's couplings add up to: U +1030, Mn +226 meV. In such a sum each counts as positive where it favours this order. The model fades them out between 7 and 14 Å, and each sum is of the faded ones, though the chief couplings are given whole. In the model, parallel spins lie 496 meV per spin above this order, with the structure held.", "In the model this order is stable against every small turn, so no spiral, canting or other order lies lower.", "In a classical Monte Carlo (UppASD) it orders at 1740 K, against 2460 K in mean field. Couplings that oppose this order cancel 37% of those that favour it. The Monte Carlo's figure is sensitive to errors in that share. The Curie–Weiss temperature is −1930 K. In a ferrimagnet the Curie–Weiss temperature describes only the susceptibility far above the transition, and says little about the transition itself.", "Magnons, by UppASD's linear spin-wave theory without anisotropy: their band is 875 meV wide, and the stiffness D of ħω = Dq² is 1420 meV Å². That is an exchange stiffness A of 34 pJ/m. The higher magnons would be broadened by the electrons' spin flips.", "The remaining notes are on the crystal's structure and ground state.", "Its volume ends 8% larger than in the measured structure from which it began, which is beyond the usual error.", "The crystal's relaxation began in space group Imma with 6 atoms in the primitive cell, and ended within 0.03 Å of the higher symmetry of space group Fd-3m.", "The ground state's moments on uranium are the spins alone, without the orbital moments that spin–orbit coupling brings. The real moments on uranium, and their order, may be quite different, and in many such metals they vanish."]}, "run_times": {"this_property": ["r²SCAN single point (6 atoms, 6×6×6 k-mesh, spin-polarised, light settings): 12 s on 4 vCPUs (AMD EPYC).", "r²SCAN single point with exchange couplings (6 atoms, 10×10×10 k-mesh, spin-polarised): 9.4 min on 16 vCPUs (AMD EPYC).", "UppASD, classical Heisenberg Monte Carlo temperature scan with the model's ground state and spin waves (6 spins and 2,118 couplings per cell, supercells of some thousands of spins): 35 s on 16 vCPUs (Intel Xeon).", "Together these used 2.7 vCPU-hours."]}}